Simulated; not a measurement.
{"formula": "BaSb2O6", "space_group": "P-31m", "property": "lattice thermal conductivity", "of": {"temperature_K": 300}, "method": {"name": "the phonons' Boltzmann equation with three-phonon, four-phonon and isotope scattering, and wave-like tunnelling between branches, on forces from r²SCAN", "program": "The DFT code, phono3py 4.13 and FourPhonon 1.3, with our own scripts for the force constants", "known_error": "In our test of r²SCAN near 300 K on 44 crystals that are bonded in three dimensions, it lay typically 13% above single crystals' measured values and 50% above polycrystals', and one in ten was off by a factor of 2."}, "notes": ["The conductivity is a mean over directions, for the perfect lattice as it is at 0 K, whether or not that survives to this temperature.", "The force constants were fitted to the forces in 100 randomly displaced supercells, with Born charges found by perturbation theory with r²SCAN.", "The strongest bonds set the cubic forces' share, which says little of a loosely held atom.", "The carriers' medians are weighted by the heat that each mode carries, and that of the free path needn't be the product of the other two. These medians follow whichever modes still carry the heat, so more scattering can raise them.", "The carriers' speed along a direction is only its part that way, and the figures that name no direction are of the mean.", "Branches are counted from the lowest at each wavevector.", "The phonons' mesh has 1,089 wavevectors, and a listed mode's share of the heat is that of all its equivalent wavevectors together. The modes nearest Γ also stand for the longer waves that the mesh misses, so their shares, and those of the lowest frequencies, depend on the mesh.", "Tunnelling between branches is in the conductivity, and is left out of the shares of the heat and of the medians.", "The grains' walls are taken to scatter every phonon. The values by axis within one grain have the bulk crystal's tunnelling.", "Wavevectors q are in the reciprocal axes of the conventional cell.", "The values leave out spin–orbit coupling.", "The remaining notes are on the crystal's structure and ground state.", "The gap in r²SCAN is typically 20 to 30% too narrow, by our tests."], "caution": "The crystal's structure or ground state is in some doubt; see the notes after the results.", "structure": {"cell": {"a": 5.323, "c": 5.808}, "sites": [["Ba", "1a", 0, 0, 0], ["Sb", "2d", "1/3", "2/3", 0.5], ["O", "6k", 0.3851, 0, 0.6928]], "relaxed_in": "r²SCAN", "starting_structure": "a measured one from the Crystallography Open Database"}, "values": {"conductivity_W_per_m_K": 8.3, "conductivity_by_axis_W_per_m_K": {"a": 10, "b": 10, "c": 4.0}, "isotopically_pure_conductivity_W_per_m_K": 8.4, "conductivity_in_100_nm_grains_W_per_m_K": 6.1, "conductivity_by_axis_within_one_100_nm_grain_W_per_m_K": {"a": 7.8, "b": 7.8, "c": 2.6}, "frequency_below_which_heat_is_carried_in_100_nm_grains_cm-1": {"50%": 87, "90%": 293}, "percent_of_heat_by_the_lowest_three_branches_in_100_nm_grains": 52, "lattice_thermal_diffusivity_mm2_per_s": 4.3, "isochoric_heat_capacity_MJ_per_m3_K": 1.96, "heat_carriers": {"median_free_path_nm": 26, "median_speed_km_per_s": 2.7, "median_lifetime_ps": 12, "percent_of_heat_capacity_that_carries_half_the_heat": 4.1}, "heat_carriers_along_the_best_direction": {"median_speed_km_per_s": 2.2, "median_lifetime_ps": 11, "percent_of_heat_capacity_that_carries_half_the_heat": 2.6}, "heat_carriers_along_the_worst_direction": {"median_speed_km_per_s": 1.6, "median_lifetime_ps": 15, "percent_of_heat_capacity_that_carries_half_the_heat": 0.83}, "frequency_below_which_heat_is_carried_cm-1": {"50%": 74, "90%": 280}, "percent_of_heat_by_frequency_cm-1": {"0 to 50": 28, "50 to 100": 37, "100 to 150": 9, "150 to 200": 7, "200 to 250": 5, "250 to 300": 8, "300 to 350": 3, "over 350": 3}, "percent_of_heat_by_branch": {"1": 16, "2": 19, "3": 27, "4": 4, "5": 3, "6": 4, "7 to 27": 27}, "modes_that_carry_the_most_heat": [{"branch": 3, "at": "q = (1/11, 0, 0)", "equivalent_wavevectors": 6, "frequency_cm-1": 40, "speed_km_per_s": 6.0, "lifetime_ps": 52, "percent_of_heat": 6.3}, {"branch": 3, "at": "q = (1/11, 0, 1/9)", "equivalent_wavevectors": 12, "frequency_cm-1": 47, "speed_km_per_s": 5.4, "lifetime_ps": 16, "percent_of_heat": 2.7}, {"branch": 2, "at": "q = (1/11, 0, 1/9)", "equivalent_wavevectors": 12, "frequency_cm-1": 26, "speed_km_per_s": 2.8, "lifetime_ps": 54, "percent_of_heat": 2.6}, {"branch": 3, "at": "q = (0, 0, 1/9)", "equivalent_wavevectors": 2, "frequency_cm-1": 27, "speed_km_per_s": 4.2, "lifetime_ps": 100, "percent_of_heat": 2.2}, {"branch": 1, "at": "q = (1/11, 0, 1/9)", "equivalent_wavevectors": 12, "frequency_cm-1": 25, "speed_km_per_s": 3.3, "lifetime_ps": 25, "percent_of_heat": 1.7}, {"branch": 3, "at": "q = (1/11, 1/11, 0)", "equivalent_wavevectors": 6, "frequency_cm-1": 67, "speed_km_per_s": 5.1, "lifetime_ps": 22, "percent_of_heat": 1.5}, {"branch": 2, "at": "q = (1/11, 1/11, 1/9)", "equivalent_wavevectors": 6, "frequency_cm-1": 33, "speed_km_per_s": 2.7, "lifetime_ps": 71, "percent_of_heat": 1.3}, {"branch": 2, "at": "q = (1/11, 1/11, 0)", "equivalent_wavevectors": 6, "frequency_cm-1": 36, "speed_km_per_s": 3.1, "lifetime_ps": 41, "percent_of_heat": 1.0}], "heat_capacity_weighted_anharmonic_linewidth_percent_of_frequency": 0.93, "cubic_forces_at_classical_thermal_displacements_percent_of_harmonic": 13, "four_phonon_percent_of_heat_carrying_phonons_scattering": 7, "tunnelling_percent_of_conductivity": 2}, "ground_state": {"method": "r²SCAN", "program": "dft", "energy_above_hull_meV_per_atom": 0, "magnetic_order": "none"}, "notes_on_the_results": {"notes": ["The conductivity would be 8% higher without four-phonon scattering, and unchanged in the relaxation-time approximation.", "Our own correction for the longest sound waves, which phono3py's mesh samples poorly, gives 8% of the conductivity.", "Tunnelling isn't calculated again for the mean values without four-phonon scattering, with one isotope of each element and in grains, but is held at 0.19 W/(m K).", "By the fitted force constants, the lowest optical mode at Γ is 92 cm⁻¹, moving the atoms mostly perpendicular to c, with 71% of its kinetic energy on Ba and 20% on Sb; and the lowest mode of the waves that double the cell, at L, is 43 cm⁻¹, moving the atoms mostly perpendicular to c, with 54% of its kinetic energy on Ba, 31% on Sb and 16% on O.", "A separate calculation of its harmonic spectrum, by frozen waves, found no imaginary mode at its own wavevectors.", "The remaining notes are on the crystal's structure and ground state.", "Learned potentials relaxed some other structures of this formula and put them higher, and DFT didn't calculate them, so one may still be lower."]}, "run_times": {"this_property": ["Drawing of randomly displaced supercells: 1 s on 4 vCPUs (AMD EPYC).", "r²SCAN single point, 94 runs: from 9 s (27 atoms, 12 k-points) to 32 s (45 atoms, 2×2×2 k-mesh) on 4 vCPUs (AMD EPYC), summing to 28 min.", "r²SCAN single point, 10 runs (45 atoms): from 8 s to 13 s (both of those: 9 k-points) on 16 vCPUs (AMD EPYC), summing to 99 s.", "r²SCAN DFPT permittivity and Born charges with their ground state (9 atoms, 81 k-points, further k-points of its own for the field's response): 17 s on 4 vCPUs (AMD EPYC).", "phono3py and FourPhonon, phonon Boltzmann transport with three-phonon scattering and randomly sampled four-phonon processes, after a fit of force constants to given forces (9 atoms, 1,089 three-phonon q-points): 9.8 min on 16 vCPUs (AMD EPYC).", "Together these used 4.9 vCPU-hours."]}}